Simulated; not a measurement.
{"film": "amorphous In–Ga–Zn oxide (In:Ga:Zn = 1:4:1)", "defect": "one added H", "method": "Plane-wave PAW DFT in VASP 6.6.1, with the potentials In_d, Ga_d_GW, Zn, O and H, at 450 eV, in a periodic amorphous cell of about 72 metal atoms, made self-consistent at the one k-point (¼, ¼, ¼). Each run begins with a rough one in PBEsol, which in a charged cell gives a BRMIX warning, as it starts from neutral atoms. Every run is a single point at a structure that r²SCAN relaxed in our DFT code, in a cell that a learned potential had quenched. A defect's structure is a minimum from a search about one site. It needn't be the lowest there, nor its charge the stable one. The cell has one defect for about 100 O, and a uniform background cancels any charge. Its O are matched to the perfect film's by the least movement, which also names any vacant site, and a distance from the defect is from the nearest of that site and its H. r²SCAN and LAK are meta-GGAs, and HSE06 is a screened hybrid. A quadrupole coupling, as NMR sees it, is C_Q = eQV_zz/h, where V_zz is the largest principal value in size of the electric field gradient at the nucleus, with the atoms at rest and no spin. η is that tensor's asymmetry, from 0 to 1, and near 1 the sign of C_Q means little. Q is 2.85783 for ²H, −25.58 for ¹⁷O, 772 for ¹¹⁵In, 107 for ⁷¹Ga and 122 for ⁶⁷Zn, in mb (Pyykkö, Mol. Phys. 116, 1328, 2018), the last good to 8%. The cores are frozen, so their polarisation is left out. The atoms described are any H, any hydroxyl's O, the nearest metal to any H on metal and, where electrons are trapped, the nearby metal or pair of metals whose spheres gain most s electrons in r²SCAN. Beside an H, those must also match the metals that hold the electrons in our DFT code. If that leaves no O or no metal, the most changed one is added, which is that within 4 Å whose 1s level the defect moves most, up or down. In, Ga and Zn count as bonded to O within 2.65, 2.35 and 2.5 Å, and to H within 2.45, 2.2 and 2.25, and H to O within 1.3.", "film's_making": "The film is modelled by 8 cubic, periodic and stoichiometric cells of 174 atoms, with no surface and no hydrogen of their own. A learned potential cooled each from a melt, at 10 K/ps from 1,900 to 700 K, at no pressure. r²SCAN relaxed the cells to zero pressure, though a cube keeps a shear stress of about 1 GPa, and aged them: it put a vacancy (neutral, and +2) or a proton at each O, or a hydride beside each metal atom, relaxed, undid that and relaxed again, and kept any form that was over 0.04 eV lower with no O–O or metal–metal bond. A wider search can still find lower ones. A sputtered or ALD film isn't made so, and its structure may differ.", "known_errors": "Against PySCF's r²SCAN with all electrons in 11 small molecules, the gradients at In, Ga and Zn were on average 10 to 12% too small with the usual potentials, and 2 to 4% with semicore ones, which free the next s and p shells. With either they were about 4% too small at O, and 3% too large at H. In four cells of amorphous InGaZnO₄, semicore potentials raised In's by 10%, Ga's by 9% and Zn's by 4%. No value here is corrected for that. In five defects' cells with the usual potentials, a cutoff of 600 eV or four k-points moved an element's in r²SCAN by under 1% on average. No larger cell was tried, and no second code has repeated a film.", "lab_check": "Against seven measured couplings of Zn, Ga and O in crystalline oxides and hydroxides, r²SCAN's median miss was 20%, which misses our bar of 15%, LAK's 20% and HSE06's 18%. r²SCAN's were 20 to 26% too small at three Ga, 43% at the one Zn, and up to 17% too large at three O. With semicore potentials, which we tried afterwards, its median miss was 18%. We found none at In or H, or in a film.", "series": "Quadrupole couplings: added H atoms in amorphous In–Ga–Zn oxide (In:Ga:Zn = 1:4:1)", "cell": {"name": "cell 3, site 72", "atoms_with_no_defect": "In12 Ga48 Zn12 O102", "side_Å": 12.95, "film's_density_g/cm³": 5.53}, "charge": "−1", "hydrogen_is": "a hydroxyl", "atoms_within_4_Å_of_the_defect_or_described_below,_by_their_numbers_in_this_cell,_xyz_in_Å": "H 174: 0.00 0.00 0.00; O 98: -0.56 0.44 0.71; O 152: 0.68 -1.10 -1.07; Ga 13: -0.33 -0.73 2.23; Zn 67: -2.19 1.23 -0.12; O 133: 1.44 0.04 2.20; Ga 19: -0.76 -2.14 -1.56; In 8: 1.05 2.01 1.68; O 145: 0.78 2.74 -0.20; O 80: -2.03 -0.84 -1.83; Zn 71: 2.00 -2.19 -0.33; O 100: -1.46 1.95 -1.77; O 72: 0.01 -2.57 1.82; O 155: -2.19 -1.28 1.96; Zn 66: 1.77 -0.48 -2.67; Ga 28: -1.19 0.57 -3.04; O 154: 2.73 1.12 -1.96; O 143: -1.56 -3.37 -0.40; O 111: -0.01 -0.79 -3.65; Ga 58: -1.81 -2.99 1.35; Ga 15: 2.10 2.76 -1.45; Ga 53: -0.64 3.59 -1.29; O 121: 2.84 -2.30 1.32; O 123: -3.94 0.33 -0.34; In 3: -2.33 2.93 2.00", "about_this_form": ["A wider search in r²SCAN has since found a lower form at this site and charge.", "Its H is bonded as at charge +1, and metals nearby trap the two further electrons. Except in Ga-rich films with no In, such forms nearly always lie over their site's form at +1 in HSE06, even with the Fermi level at the conduction edge."], "nuclei": [{"nucleus": "²H of atom 174", "is": "a hydroxyl's H", "neighbours_(and_how_many_O_each_metal_has)": "nearest O at 0.999 and 1.68 Å; its O has Ga at 1.93 Å (5 O), Zn at 1.99 Å (3 O), In at 2.45 Å (5 O)", "C_Q_MHz": {"r²SCAN": 0.197, "LAK": 0.195, "HSE06": 0.197}, "η": {"r²SCAN": 0.07, "LAK": 0.07, "HSE06": 0.07}}, {"nucleus": "¹⁷O of atom 98", "is": "a hydroxyl's O", "neighbours_(and_how_many_O_each_metal_has)": "Ga at 1.93 Å (5 O), Zn at 1.99 Å (3 O), In at 2.45 Å (5 O); H at 0.999 Å", "from_the_defect_Å": 1.0, "in_the_perfect_film": "Zn at 1.93 Å (4 O), Ga at 1.98 Å (5 O), In at 2.19 Å (6 O), In at 2.36 Å (5 O)", "moved_from_there_Å": 1.19, "in_the_perfect_film_in_r²SCAN": {"C_Q_MHz": 4.07, "η": 0.4}, "C_Q_MHz": {"r²SCAN": 4.7, "LAK": -4.87, "HSE06": 4.7}, "η": {"r²SCAN": 0.95, "LAK": 0.92, "HSE06": 0.95}}, {"nucleus": "¹¹⁵In of atom 3", "is": "a metal with a share of the trapped electrons", "neighbours": "O at 2.14, 2.23, 2.42 and 2.47 Å; nearest metal Zn at 2.71 Å", "from_the_defect_Å": 4.24, "in_the_perfect_film": "O at 2.14, 2.19, 2.20, 2.23, 2.23 and 2.44 Å; nearest metal Ga at 3.29 Å", "moved_from_there_Å": 0.34, "s_electrons_gained_in_r²SCAN": 0.26, "in_the_perfect_film_in_r²SCAN": {"C_Q_MHz": 158, "η": 0.52}, "C_Q_MHz": {"r²SCAN": -354, "LAK": -366, "HSE06": -374}, "η": {"r²SCAN": 0.39, "LAK": 0.37, "HSE06": 0.36}}], "other_atoms_within_4_Å": {"columns": "the atom (and its neighbours), its distance from the defect in Å, C_Q in MHz in the perfect film in r²SCAN, the same here in r²SCAN, LAK and HSE06, and η here in r²SCAN", "rows": ["O 152 (GaZn2) 1.68 -3.27 -2.54 -2.47 -2.65 0.72", "Ga 13 (5 O) 2.37 10.8 15.4 15.5 15.7 0.23", "Zn 67 (3 O, was 4 O) 2.51 29.9 22.8 22.8 22.7 0.27", "O 133 (In2GaZn, was In2Ga) 2.63 4.69 4.31 4.00 4.55 0.19", "Ga 19 (4 O) 2.76 20.9 19.2 19.3 19.9 0.47", "In 8 (5 O) 2.82 96 -141 -140 -146 0.84", "O 145 (InGa2) 2.85 5.28 5.68 5.23 5.90 0.40", "O 80 (Ga3, was Ga3Zn) 2.86 3.40 5.27 5.01 5.43 0.26", "Zn 71 (4 O) 2.98 -34.1 -29.8 -29.9 -30.9 0.76", "O 100 (Ga2Zn) 3.01 4.50 4.69 4.41 4.86 0.71", "O 72 (Ga3) 3.15 5.28 5.00 4.72 5.18 0.55", "O 155 (InGa2) 3.21 4.18 5.16 4.83 5.35 0.48", "Zn 66 (5 O) 3.24 27.0 27.8 28.4 27.8 0.27", "Ga 28 (5 O) 3.32 -17.8 -12.1 -12.3 -12.7 0.70", "O 154 (Ga2Zn) 3.54 5.87 5.84 5.48 6.01 0.59", "O 143 (InGa2) 3.73 5.05 5.24 4.82 5.48 0.23", "O 111 (Ga2Zn) 3.74 4.82 4.49 4.32 4.57 0.71", "Ga 58 (4 O) 3.75 21.1 27.4 27.4 28.6 0.28", "Ga 15 (4 O) 3.76 -17.6 -17.0 -17.0 -17.7 0.72", "Ga 53 (5 O) 3.87 -12.3 -7.6 -7.5 -7.8 0.57", "O 121 (In2GaZn) 3.88 -1.71 -1.92 -1.82 -2.00 0.69", "O 123 (InGa2Zn) 3.97 2.52 2.94 2.77 3.02 0.81"]}, "run_times": ["r²SCAN ground state, with core levels and field gradients, in VASP, 2 runs (174 to 175 atoms): 761 to 1,026 s each on 16 vCPUs (AMD EPYC).", "LAK ground state, with core levels and field gradients, in VASP (175 atoms): 928 s on 16 vCPUs (AMD EPYC).", "HSE06 ground state, with core levels and field gradients, in VASP (175 atoms): 4,608 s on 16 vCPUs (AMD EPYC)."]}